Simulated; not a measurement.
{"formula": "SrBe3O4", "space_group": "P-62c", "property": "point defect", "of": {"defect": "interstitial Sr"}, "method": {"name": "HSE06 supercell at one k-point, with the atoms held where r²SCAN left them after a search in PBEsol, and corrected for its size", "program": "VASP 6.6.1, with our DFT code for the band gap and the permittivities, and pydefect 0.10.1 for the correction"}, "notes": ["Charges from +2 to 0 were calculated, in a supercell of 112 atoms whose images lie 10.0 Å apart. There, at one mean-value k-point, away from Γ, VASP relaxed seven defect structures with PBEsol, and then, with r²SCAN, the best at each charge that the defect held. A relaxation stops, often at its first step in the second functional, once it is predicted to gain under 4 meV more in the first or 8 meV in the second, and that gain is counted. One that runs out of steps may have up to 50 meV left. The size correction (after Kumagai and Oba) uses a static permittivity of 8.0 to 8.8 by axis.", "Only its likeliest places were calculated, so a lower one may have been missed. Only the nearest neighbours are listed, so longer bonds may be left out.", "The remaining notes are on the crystal's structure and ground state.", "The gap in r²SCAN is typically 20 to 30% too narrow, by our tests."], "caution": "Some of these results are doubtful; see the notes after them.", "structure": {"cell": {"a": 4.587, "c": 8.917}, "sites": [["Sr", "2c", "1/3", "2/3", 0.25], ["Be", "2a", 0, 0, 0], ["Be", "4f", "1/3", "2/3", 0.5711], ["O", "2d", "2/3", "1/3", 0.25], ["O", "6g", 0.3344, 0, 0]], "relaxed_in": "r²SCAN", "starting_structure": "a measured one from the Crystallography Open Database"}, "values": {"host_band_gap_eV": 5.72, "stable_charges": [2, 1, 0], "further_charges_may_be_stable": true, "transition_levels": [{"charges": "+2/+1", "above_valence_band_eV": 4.24, "below_conduction_band_eV": 1.49}, {"charges": "+1/0", "above_valence_band_eV": 5.19, "below_conduction_band_eV": 0.54}]}, "ground_state": {"method": "r²SCAN", "program": "our DFT code", "energy_above_hull_meV_per_atom": 0, "magnetic_order": "none"}, "notes_on_the_results": {"notes": ["VASP then ran HSE06 on four of the defect's structures and on the perfect cell, with the atoms held. Those are the states that were stable in r²SCAN or might become so, and the hybrid hasn't tested any other charge. The valence-band top is the perfect cell's highest level, moved by r²SCAN's step from its k-point to the true top, and the gap of 5.7 eV is HSE06's by our DFT code.", "As the Fermi level rises through the gap, the defect's charge goes from +2 to +1, then 0. (+2/+1) lies 4.24 eV above the valence-band top and 1.49 eV below the conduction-band bottom. (+1/0) lies 5.19 eV above the valence-band top and 0.54 eV below the conduction-band bottom. No negative state was found to be stable in the gap.", "Counting from the valence-band top, the study from r²SCAN's energies, in the same gap, has (+2/+1) at 3.90 eV; (+1/0) unsettled at 5.62 eV. That study's energy at a charge of +1 isn't plain r²SCAN's, whose self-interaction tends to spread a carrier. The trapped electron's energy is taken from its orbital, as calculated in the same structure without that carrier. Not all of that study's levels are settled.", "At a charge of +2, it has 9 O at 2.46 to 2.75 Å and 2 Be at 2.53 Å. At a charge of +1, with one unpaired electron and 40% of the atoms' spin on one Be, it has 9 O at 2.49 to 2.87 Å, 5 Be at 2.60 to 3.00 Å and 3 Sr at 3.01 Å. At a charge of 0, it has 9 O at 2.49 to 2.95 Å, 5 Be at 2.67 to 2.97 Å and 3 Sr at 3.02 Å, and one Be atom has moved 0.7 Å away from it.", "With self-interaction taken out, the study in r²SCAN traps an electron 1.82 eV from the conduction-band bottom, at a charge of +1. Methods can differ by half an eV or more on such a carrier, even on one structure.", "No run was made at a negative charge, since the search stops where PBEsol shows no level of the defect's own for more electrons, so such a state isn't ruled out.", "HSE06 often makes so wide a gap too narrow, by a few tenths of an eV or, in the widest, by over 2 eV, so levels may lie further from one edge or both than is given, and one just inside the true gap may be missed."], "on_the_method": {"known_error": "This sort of defect wasn't checked systematically, but donors' levels deeper than 0.1 eV were 0.3 eV from measured ones on average, and anion vacancies' 0.5 eV."}}, "run_times": {"this_property": ["Our DFT code, r²SCAN single point (16 atoms, 75 k-points): 10 s on 4 vCPUs (AMD EPYC).", "Our DFT code, HSE06 single point with band energies (16 atoms, 48 k-points, bands at 1 k-point): 12 s on 16 vCPUs (AMD EPYC).", "Our DFT code, r²SCAN single point with band energies (16 atoms, 196 k-points, bands at 4 k-points): 14 s on 4 vCPUs (Intel Xeon).", "Our DFT code, r²SCAN DFPT Γ-point phonons, permittivity and Born charges with their ground state (16 atoms, 75 k-points, further k-points of its own for the field's response): 21 s on 16 vCPUs (AMD EPYC).", "pydefect, finite-size charge corrections, 14 runs: 2 to 8 s each on 4 vCPUs, summing to 47 s.", "Its runs, timed or not, include those on the perfect crystal, and the semilocal search for the defect's structures."]}}